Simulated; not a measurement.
{"material": "P4/mmm CuAu(001) on P4/nmm Ba₂OTe(001)", "family": "metals on semiconductors and insulators", "design": {"substrate": "Ba2OTe", "film": "CuAu", "fit": 1}, "method": "One abrupt interface between two stoichiometric slabs in vacuum, at 0 K, with the film strained to the substrate. Indices are on the axes of each space group's standard setting. Each crystal was relaxed beforehand in r²SCAN+rVV10 in VASP. The learned potential PET-MAD ranked its faces and endings, and with D3 chose the arrangement, and but for magnetic metals and some other magnets set the film's thinning and inner displacements and each slab's far face, which DFT holds as they are. r²SCAN+rVV10 in our DFT code (PAW, 480 eV, dipole correction) relaxed up to 6 Å on each side of the interface, and the same atoms of each slab alone, for up to three pairs of endings. The values are those of the pair with the highest work of separation less the cost of its two cuts, which is the potential's less what the bare slabs gain in DFT. Band edges are those of the unstrained bulk crystals in HSE06, plus any spin–orbit shift from r²SCAN in VASP, lined up by the atoms' potentials in each slab's middle, and followed to the interface along any field there.", "check_against_measurements": {"summary": "The barriers were compared with published measurements on 249 pairs, whatever face was measured and with a pair's two barriers related by its measured gap, and were 0.45 eV off for electrons and 0.53 for holes (root mean square), with the largest misses on wide gaps. Their differences between two substrates under one metal beat predicting none, though for electrons only narrowly without the gaps of over 5 eV, but those between two metals on one substrate didn't: they were 0.44 eV off against 0.38, though 70% of those measured at 0.2 eV or more had the right sign. The works were compared with those of 62 pairs, mostly from liquid drops on ceramics or glass and then raised by 28% (the median by which the solid metals' calculated surface energies exceed their liquids' measured surface tensions), and were 0.76 J/m² too high on average, most of all on nitrides, SiC and diamond, and their differences were worse than predicting none (1.04 against 0.54 J/m²). The dipole is unchecked. Where two metals' barriers were calculated to differ by 0.65 eV or more, the measured difference was typically a third of that, so a ranking of metals is the calculation's, and may not hold in real contacts. The 25 electron barriers that were calculated at 0.6 eV or less, with 1.5 eV or more for holes, were 0.5 eV too low on average. About a fifth of the library was added after this comparison: most of its magnets, ordered alloys and semimetals, every crystal of over 24 atoms, and those with Pr, Nd or a noble gas. Eleven electron barriers with those metals, seven of them Cr's, were then 0.77 eV off, or 0.43 without Cr on BN, which was 2.2 eV too low. Three more were stopped unfinished.", "properties": {"electron barrier": {"bar": "missed, with an error in a change of substrate of 0.63 eV, against a bar of 0.40 and 1.31 for predicting no change", "least_change_taken_as_resolved": "0.65 eV"}, "hole barrier": {"bar": "missed, with an error in a change of substrate of 0.80 eV, against a bar of 0.40 and 1.71 for predicting no change", "least_change_taken_as_resolved": "0.8 eV"}}, "failed": {"a barrier's change between two metals on one substrate": "an error of 0.44 eV, against a bar of 0.40 and 0.38 for predicting no change", "work of separation": "an error in a change of 1.04 J/m², against a bar of 0.45 and 0.54 for predicting no change"}}, "warnings": ["Nothing tests how far the two crystals would react in time, or whether this interface could be grown. Other faces, endings or oxygen contents can give very different values."], "caution": "Some of these results are doubtful; see the notes after them.", "substrate": {"formula": "Ba2OTe", "space_group": "P4/nmm", "face": "(001)", "cells_in_the_ending": 1, "outer_planes_before_relaxing": "Ba, Te at 0.4 Å, O at 2.4 Å", "on_the_relaxed_bare_face": "each element's outermost atom lies at a depth of 0.0 Å for Ba, 0.3 Å for Te and 2.4 Å for O", "hse06_gap_eV": 2.42, "r2scan_rvv10_gap_without_spin_orbit_coupling_eV": 2.1, "spin_orbit_coupling_included": true, "bare_ionisation_energy_eV": 4.44, "bare_electron_affinity_eV": 2.03}, "film": {"formula": "CuAu", "space_group": "P4/mmm", "face": "(001)", "cells_in_the_ending": 1, "outer_planes_before_relaxing": "Cu, Au at 1.7 Å", "on_the_relaxed_bare_face": "each element's outermost atom lies at a depth of 0.0 Å for Cu and 1.7 Å for Au", "note": "The lattice lengths are the unstrained crystal's, and the bare levels the strained film's.", "bare_work_function_eV": 4.41}, "fit": "13 cells of CuAu(001) on 4 of Ba₂OTe(001), with [2-30] along [100], in 101.7 Å² and 168 atoms; the film is strained by −3.5% and −3.5% in the plane and +6.6% along its normal", "values": {"electron_barrier_eV": 0.0, "hole_barrier_eV": 2.41, "work_of_separation_J_per_m2": 0.85, "shortest_distance_across_A": 2.74, "interface_dipole_eV": 2.38}, "standard_errors": {"electron_barrier_eV": 0.2, "hole_barrier_eV": 0.2, "interface_dipole_eV": 0.2}, "definitions": {"electron_barrier_eV": "The substrate's conduction edge less the Fermi level.", "hole_barrier_eV": "The Fermi level less the substrate's valence edge.", "work_of_separation_J_per_m2": "The energy to part the interface into two relaxed slabs, with the film still strained.", "shortest_distance_across_A": "The shortest distance between an atom of the substrate and one of the film.", "interface_dipole_eV": "How far joining raises the film's levels against the substrate's, from where a common vacuum level puts them.", "standard_errors": "Rough allowances for tied endings, a field in a slab, charge in r²SCAN's bands or a semimetal's gap on the k-mesh. They aren't statistical, and leave out the method's own error."}, "search": ["the learned potential PET-MAD, with D3's dispersion, relaxed 32 placings of 2 pairs of endings, and has a work of separation of 1.00 J/m² for this one", "Ba₂OTe ends, before relaxing and in one cell of its face, in Ba, Te at 0.4 Å, O at 2.4 Å", "CuAu ends, before relaxing and in one cell of its face, in Cu, Au at 1.7 Å"], "other_endings": ["in the same DFT with CuAu ending in Au, Cu at 1.7 Å, which ranks 0.07 J/m² behind: electron barrier 1.05 eV, hole barrier 1.36 eV, dipole +1.88 eV and work of separation 0.79 J/m², with a bare work function of 4.96 eV for CuAu and Au–Te nearest across (its joined cell's furthest atom, of Au, moved 0.21 Å)"], "bonding": "shortest distance across 2.74 Å (Cu–Te, the film's atom first); contacts within 1.17 times their covalent radii and 0.7 Å of both atoms' shortest: Cu–Te 8.9 per nm² at 2.74–2.90 Å, Cu–Ba 11.8 per nm² at 2.88–3.44 Å", "structure": {"cell_A": [[10.083, 0.0, 0.0], [0.0, 10.083, 0.0], [0.0, 0.0, 44.8]], "symbols": "Ba Te O Ba Ba O Te Ba Ba Te O Ba Ba O Te Ba Ba Te O Ba Ba O Te Ba Ba Te O Ba Ba O Te Ba Ba Te O Ba Ba O Te Ba Ba Te O Ba Ba O Te Ba Ba Te O Ba Ba O Te Ba Ba Te O Ba Ba O Te Ba Au Cu Au Cu Au Cu Au Cu Au Cu Au Cu Au Cu Au Cu Au Cu Au Cu Au Cu Au Cu Au Cu Au Cu Au Cu Au Cu Au Cu Au Cu Au Cu Au Cu Au Cu Au Cu Au Cu Au Cu Au Cu Au Cu Au Cu Au Cu Au Cu Au Cu Au Cu Au Cu Au Cu Au Cu Au Cu Au Cu Au Cu Au Cu Au Cu Au Cu Au Cu Au Cu Au Cu Au Cu Au Cu Au Cu Au Cu Au Cu Au Cu Au Cu Au Cu Au Cu", "substrate_atoms": 64, "positions_from_the_learned_potential_A": [[0.0, 2.52, 6.58], [2.52, 0.0, 6.9], [0.0, 2.53, 8.96], [10.08, 10.08, 9.87], [2.51, 2.52, 9.86], [2.52, 0.0, 10.74], [0.0, 2.52, 12.83], [2.52, 0.0, 13.18], [0.0, 2.52, 16.5], [2.52, 0.0, 16.85], [0.0, 2.52, 18.93], [0.01, 10.06, 19.73], [2.53, 2.53, 19.73], [2.51, 0.05, 20.64], [0.02, 2.54, 23.49], [2.56, 10.07, 23.06], [0.0, 7.57, 6.58], [2.52, 5.04, 6.9], [0.0, 7.57, 8.96], [10.08, 5.04, 9.87], [2.51, 7.56, 9.86], [2.52, 5.04, 10.74], [0.0, 7.56, 12.83], [2.52, 5.04, 13.18], [0.0, 7.56, 16.5], [2.52, 5.04, 16.85], [0.0, 7.56, 18.93], [0.0, 5.07, 19.73], [2.54, 7.58, 19.78], [2.49, 5.03, 20.63], [0.03, 7.56, 22.98], [2.57, 5.07, 23.05], [5.05, 2.52, 6.58], [7.56, 0.0, 6.9], [5.05, 2.53, 8.96], [5.04, 10.08, 9.87], [7.56, 2.52, 9.86], [7.56, 0.0, 10.74], [5.04, 2.52, 12.83], [7.56, 0.0, 13.18], [5.04, 2.52, 16.5], [7.56, 0.0, 16.85], [5.04, 2.52, 18.93], [5.05, 10.08, 19.78], [7.55, 2.52, 19.73], [7.62, 0.03, 20.63], [5.07, 2.52, 22.98], [7.57, 10.06, 23.06], [5.05, 7.57, 6.58], [7.56, 5.04, 6.9], [5.05, 7.57, 8.96], [5.04, 5.04, 9.87], [7.56, 7.56, 9.86], [7.56, 5.04, 10.74], [5.04, 7.56, 12.83], [7.56, 5.04, 13.18], [5.04, 7.56, 16.5], [7.56, 5.04, 16.85], [5.04, 7.56, 18.93], [5.05, 5.05, 19.77], [7.55, 7.56, 19.77], [7.6, 5.0, 20.63], [5.06, 7.57, 22.7], [7.55, 5.07, 23.05], [5.47, 5.64, 38.22], [5.86, 3.7, 36.46], [5.47, 5.64, 34.64], [5.86, 3.7, 32.82], [5.47, 5.64, 30.99], [5.85, 3.69, 29.17], [5.48, 5.63, 27.4], [5.77, 3.66, 25.45], [9.35, 6.41, 38.22], [9.74, 4.47, 36.46], [9.35, 6.42, 34.64], [9.74, 4.48, 32.82], [9.35, 6.42, 30.99], [9.73, 4.5, 29.18], [9.38, 6.4, 27.33], [9.77, 4.4, 25.53], [7.02, 7.96, 38.22], [7.41, 6.03, 36.46], [7.03, 7.97, 34.64], [7.41, 6.03, 32.82], [7.02, 7.97, 30.99], [7.43, 6.01, 29.18], [7.03, 7.98, 27.4], [7.37, 6.12, 25.71], [3.14, 7.19, 38.22], [3.53, 5.25, 36.46], [3.15, 7.19, 34.64], [3.53, 5.25, 32.82], [3.14, 7.19, 30.99], [3.52, 5.21, 29.18], [3.14, 7.17, 27.44], [3.63, 5.34, 25.71], [0.82, 8.74, 38.22], [1.21, 6.8, 36.46], [0.82, 8.74, 34.64], [1.21, 6.8, 32.82], [0.82, 8.74, 30.99], [1.18, 6.81, 29.17], [0.79, 8.77, 27.29], [1.2, 6.89, 25.46], [8.57, 0.21, 38.22], [8.96, 8.35, 36.46], [8.58, 0.21, 34.64], [8.96, 8.35, 32.82], [8.57, 0.21, 30.99], [8.98, 8.36, 29.16], [8.57, 0.2, 27.25], [8.99, 8.24, 25.44], [6.25, 1.76, 38.22], [6.63, 9.9, 36.46], [6.25, 1.76, 34.64], [6.64, 9.91, 32.82], [6.25, 1.76, 30.99], [6.66, 9.93, 29.18], [6.26, 1.79, 27.33], [6.5, 9.85, 25.71], [4.7, 9.52, 38.22], [5.08, 7.58, 36.46], [4.7, 9.52, 34.64], [5.08, 7.58, 32.82], [4.7, 9.52, 30.99], [5.09, 7.57, 29.2], [4.68, 9.52, 27.43], [5.09, 7.57, 25.39], [2.37, 0.98, 38.22], [2.76, 9.13, 36.46], [2.37, 0.99, 34.64], [2.76, 9.13, 32.82], [2.37, 0.99, 30.99], [2.72, 9.15, 29.18], [2.38, 0.98, 27.24], [2.86, 8.99, 25.71], [0.04, 2.54, 38.22], [0.43, 0.6, 36.46], [0.04, 2.54, 34.64], [0.43, 0.6, 32.82], [0.04, 2.54, 30.99], [0.44, 0.56, 29.17], [0.04, 2.53, 27.5], [0.36, 0.7, 25.51], [7.8, 4.09, 38.22], [8.19, 2.15, 36.46], [7.8, 4.09, 34.64], [8.19, 2.15, 32.82], [7.8, 4.09, 30.99], [8.16, 2.14, 29.18], [7.79, 4.08, 27.28], [8.24, 2.2, 25.52], [3.92, 3.31, 38.22], [4.31, 1.37, 36.46], [3.92, 3.31, 34.64], [4.31, 1.37, 32.82], [3.92, 3.31, 30.99], [4.3, 1.39, 29.17], [3.89, 3.28, 27.3], [4.41, 1.38, 25.45], [1.59, 4.86, 38.22], [1.98, 2.92, 36.46], [1.6, 4.86, 34.64], [1.98, 2.92, 32.82], [1.59, 4.86, 30.99], [2.01, 2.93, 29.17], [1.59, 4.87, 27.26], [1.88, 2.88, 25.52]], "relaxed_positions_A": [[0.0, 2.52, 6.58], [2.52, 0.0, 6.9], [0.0, 2.53, 8.96], [10.08, 10.08, 9.87], [2.51, 2.52, 9.86], [2.52, 0.0, 10.74], [0.0, 2.52, 12.83], [2.52, 0.0, 13.18], [0.0, 2.52, 16.5], [2.52, 0.0, 16.85], [0.0, 2.52, 18.93], [0.01, 10.07, 19.78], [2.54, 2.53, 19.78], [2.51, 0.04, 20.65], [0.02, 2.53, 23.43], [2.55, 10.05, 23.11], [0.0, 7.57, 6.58], [2.52, 5.04, 6.9], [0.0, 7.57, 8.96], [10.08, 5.04, 9.87], [2.51, 7.56, 9.86], [2.52, 5.04, 10.74], [0.0, 7.56, 12.83], [2.52, 5.04, 13.18], [0.0, 7.56, 16.5], [2.52, 5.04, 16.85], [0.0, 7.56, 18.93], [0.0, 5.06, 19.78], [2.54, 7.57, 19.82], [2.5, 5.02, 20.64], [0.02, 7.57, 22.99], [2.58, 5.07, 23.1], [5.05, 2.52, 6.58], [7.56, 0.0, 6.9], [5.05, 2.53, 8.96], [5.04, 10.08, 9.87], [7.56, 2.52, 9.86], [7.56, 0.0, 10.74], [5.04, 2.52, 12.83], [7.56, 0.0, 13.18], [5.04, 2.52, 16.5], [7.56, 0.0, 16.85], [5.04, 2.52, 18.93], [5.05, 10.08, 19.82], [7.55, 2.52, 19.78], [7.61, 0.03, 20.64], [5.06, 2.52, 22.99], [7.54, 10.06, 23.1], [5.05, 7.57, 6.58], [7.56, 5.04, 6.9], [5.05, 7.57, 8.96], [5.04, 5.04, 9.87], [7.56, 7.56, 9.86], [7.56, 5.04, 10.74], [5.04, 7.56, 12.83], [7.56, 5.04, 13.18], [5.04, 7.56, 16.5], [7.56, 5.04, 16.85], [5.04, 7.56, 18.93], [5.05, 5.05, 19.81], [7.56, 7.57, 19.81], [7.6, 5.01, 20.63], [5.06, 7.57, 22.67], [7.55, 5.09, 23.09], [5.47, 5.63, 38.28], [5.85, 3.7, 36.52], [5.47, 5.64, 34.7], [5.85, 3.7, 32.88], [5.47, 5.64, 31.05], [5.84, 3.68, 29.2], [5.47, 5.63, 27.47], [5.75, 3.71, 25.52], [9.34, 6.41, 38.28], [9.73, 4.47, 36.52], [9.35, 6.41, 34.7], [9.73, 4.47, 32.88], [9.35, 6.41, 31.05], [9.73, 4.51, 29.23], [9.38, 6.39, 27.36], [9.78, 4.38, 25.6], [7.02, 7.96, 38.28], [7.41, 6.02, 36.52], [7.02, 7.96, 34.7], [7.41, 6.02, 32.88], [7.02, 7.96, 31.05], [7.45, 6.0, 29.24], [7.03, 7.97, 27.46], [7.33, 6.12, 25.77], [3.14, 7.19, 38.28], [3.53, 5.25, 36.52], [3.14, 7.19, 34.7], [3.53, 5.25, 32.88], [3.14, 7.19, 31.05], [3.51, 5.19, 29.24], [3.13, 7.18, 27.52], [3.63, 5.38, 25.77], [0.81, 8.74, 38.28], [1.2, 6.8, 36.52], [0.82, 8.74, 34.7], [1.2, 6.8, 32.88], [0.81, 8.74, 31.05], [1.17, 6.81, 29.21], [0.79, 8.78, 27.31], [1.25, 6.9, 25.53], [8.57, 0.2, 38.28], [8.96, 8.35, 36.52], [8.57, 0.21, 34.7], [8.96, 8.35, 32.88], [8.57, 0.21, 31.05], [8.98, 8.36, 29.2], [8.55, 0.2, 27.29], [8.95, 8.21, 25.5], [6.24, 1.76, 38.28], [6.63, 9.9, 36.52], [6.24, 1.76, 34.7], [6.63, 9.9, 32.88], [6.24, 1.76, 31.05], [6.67, 9.94, 29.24], [6.27, 1.79, 27.35], [6.49, 9.8, 25.77], [4.69, 9.51, 38.28], [5.08, 7.57, 36.52], [4.69, 9.51, 34.7], [5.08, 7.57, 32.88], [4.69, 9.51, 31.05], [5.09, 7.57, 29.24], [4.69, 9.52, 27.51], [5.1, 7.56, 25.41], [2.36, 0.98, 38.28], [2.75, 9.12, 36.52], [2.37, 0.98, 34.7], [2.75, 9.13, 32.88], [2.36, 0.98, 31.05], [2.7, 9.17, 29.24], [2.37, 0.97, 27.27], [2.91, 8.97, 25.76], [0.04, 2.53, 38.28], [0.42, 0.59, 36.52], [0.04, 2.53, 34.7], [0.43, 0.59, 32.88], [0.04, 2.53, 31.05], [0.44, 0.55, 29.21], [0.03, 2.53, 27.55], [0.32, 0.73, 25.57], [7.79, 4.08, 38.28], [8.18, 2.14, 36.52], [7.8, 4.09, 34.7], [8.18, 2.15, 32.88], [7.79, 4.08, 31.05], [8.15, 2.13, 29.23], [7.79, 4.09, 27.34], [8.26, 2.24, 25.59], [3.91, 3.31, 38.28], [4.3, 1.37, 36.52], [3.92, 3.31, 34.7], [4.3, 1.37, 32.88], [3.92, 3.31, 31.05], [4.29, 1.4, 29.2], [3.88, 3.28, 27.32], [4.44, 1.34, 25.51], [1.59, 4.86, 38.28], [1.98, 2.92, 36.52], [1.59, 4.86, 34.7], [1.98, 2.92, 32.88], [1.59, 4.86, 31.05], [2.02, 2.92, 29.22], [1.59, 4.86, 27.31], [1.84, 2.87, 25.58]], "largest_force_eV_per_A": 0.064}, "notes_on_the_results": {"known_limit": "Against measurements of liquid metals on crystals with a gap, this method's works of separation did worse than predicting no change. They are those of ideal, clean faces, and can be many times the measured ones, above all on diamond, SiC and nitrides. ", "warnings": ["The Fermi level has reached r²SCAN's own conduction band, whose carriers hold it back, so the barriers are less sure. The edges are read just behind the relaxed atoms.", "The calculated cell of CuAu differs in shape from its measured one by over 5%, so the fit and the strains may not be the real crystal's."]}, "run_times": ["structure search with the learned potential PET-MAD and D3 (168 atoms): 169 s on 16 vCPUs (Intel Xeon).", "r²SCAN+rVV10 potentials and edges of a bulk crystal in our DFT code (8 atoms): 6 s on 16 vCPUs (AMD EPYC).", "HSE06 band edges of a bulk crystal in our DFT code (8 atoms): 8 s on 16 vCPUs (AMD EPYC).", "r²SCAN+rVV10 relaxation of a slab in our DFT code, 5 runs (64 to 168 atoms): 49 to 1,198 s each on 16 vCPUs (AMD EPYC, Intel Xeon).", "r²SCAN+rVV10 single point of a slab in our DFT code, 2 runs (168 atoms): 554 to 701 s each on 60 vCPUs (AMD EPYC).", "r²SCAN+rVV10 single point of a slab in our DFT code, 3 runs (64 to 104 atoms): 73 to 237 s each on 16 vCPUs (AMD EPYC, Intel Xeon)."]}